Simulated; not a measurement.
{"formula": "MgNbMoO6", "space_group": "P4_2nm", "property": "magnetic ordering temperature, exchange couplings and magnons", "method": {"name": "r²SCAN+U (U = 2.7 eV on Mo) fit to collinear orders' energies, with a classical Monte Carlo", "program": "The DFT code and UppASD 6.0.2", "known_error": "On oxides and fluorides with a U it was mostly too low, and came within a quarter of the measured ordering temperature for 7 of 9 in our first test but only 1 of 11 in a second, where it gave 0.1 to 2 times the measured one, and it was far too high for a ferromagnetic iodide."}, "notes": ["These values belong to the calculated collinear order, which may well not be the real one, and another order would have others.", "The couplings are from the energies of collinear orders, with the relaxed crystal held. 14 runs were made, in cells of up to 36 atoms. The k-meshes have 24 to 75 points.", "The Curie–Weiss temperature is much rougher than an ordering temperature, and can have the wrong sign where couplings compete.", "A coupling's neighbours are the number of such pairs that an atom of its first site has, on average.", "With the same couplings, quantum spins S would have mean-field and Curie–Weiss temperatures (S + 1)/S times as large as these classical ones.", "With a U the couplings and magnons may still be too strong. Classical spins order too low, which can hide that in the temperature.", "The remaining notes are on the crystal's structure and ground state.", "The gap in r²SCAN+U may be too narrow, but a U on Mo or W can also open a gap in a crystal that is really a metal.", "r²SCAN+U can choose the wrong magnetic order, or give one to a crystal that really has none.", "A U can give moments to a compound with one d electron that really has none, as it does the metal SrVO₃, and VO₂, whose ions really pair."], "caution": "The crystal's structure or ground state is in some doubt; see the notes after the results.", "values": {"curie_temperature_K": 6.0, "mean_field_temperature_K": 8.7, "curie_weiss_temperature_K": 8.7, "model_keeps_the_order": true, "magnon_bandwidth_meV": 8.4, "spin_wave_stiffness_meV_Å2": 19, "exchange_stiffness_pJ_per_m": 0.08, "mean_spins_with_what_they_induce_μB": {"Mo": 1.0}, "chief_couplings": [{"pair": "Mo–Mo", "distance_Å": 4.65, "neighbours": 4, "J_meV": 0.29}, {"pair": "Mo–Mo", "distance_Å": 5.71, "neighbours": 4, "J_meV": 0.23}, {"pair": "Mo–Mo", "distance_Å": 5.71, "neighbours": 4, "J_meV": -0.16}, {"pair": "Mo–Mo", "distance_Å": 6.58, "neighbours": 2, "J_meV": 0.4}, {"pair": "Mo–Mo", "distance_Å": 9.34, "neighbours": 2, "J_meV": 0.01}]}, "structure": {"cell": {"a": 4.653, "c": 9.337}, "sites": [["Mg", "2a", 0, 0, 0], ["Nb", "2a", 0, 0, 0.3415], ["Mo", "2a", 0, 0, 0.6679], ["O", "4c", 0.1928, 0.1928, 0.4974], ["O", "4c", 0.2035, 0.2035, 0.8252], ["O", "4c", 0.2116, 0.2116, 0.1734]], "relaxed_in": "r²SCAN+U (U = 2.7 eV on Mo)", "starting_structure": "a calculated one from the Alexandria database"}, "ground_state": {"method": "r²SCAN+U", "program": "dft", "energy_above_hull_meV_per_atom": 55, "magnetic_order": "ferromagnetic", "kind_of_order_is_decided_in_this_method": false}, "notes_on_the_results": {"notes": ["They are fitted to E = −Σ J e·e over pairs of unit vectors, so a positive J favours parallel spins. There are 5 couplings, out to 9.3 Å, which take in those of longer bonds. The fit has no separate term for 4 bonds within that reach, the shortest at 6.58 Å, so their couplings are either missing or taken in by others. The fit misses the energies by 0.00 meV per spin, where those energies span 2.1 meV per spin.", "All of one atom's couplings add up to: Mo +2.24 meV.", "In the model this order is stable against every small turn, so no spiral, canting or other order lies lower.", "The magnons are from linear spin-wave theory without anisotropy. Their stiffness is the geometric mean of three principal values that run from 6.8 to 31 meV Å².", "The remaining notes are on the crystal's structure and ground state.", "The magnetic order is undecided, since the lowest states are too close to rank with confidence.", "The gap depends on the order: in r²SCAN+U and on the same k-points, another state, with opposed spins and no net moment, has a gap that is 0.22 eV wider."]}, "run_times": {"this_property": ["r²SCAN+U single point, 9 runs (spin-polarised): from 18 s (18 atoms, 75 k-points) to 50 s (36 atoms, 36 k-points) on 4 vCPUs (AMD EPYC), summing to 6.0 min.", "r²SCAN+U single point, 5 runs (36 atoms, spin-polarised): from 15 s (24 k-points) to 21 s (32 k-points) on 16 vCPUs (AMD EPYC), summing to 98 s.", "UppASD, classical Heisenberg Monte Carlo temperature scan with the model's ground state and spin waves (2 spins and 16 couplings per cell, supercells of some thousands of spins): 31 s on 16 vCPUs (AMD EPYC).", "Together these used 58 vCPU-minutes."]}}